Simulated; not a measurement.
{"material": "ZrO2 with Si on 6.25% of the cation sites, as a (001) film at -1% biaxial strain", "series": ["Fluorite oxides with 2 Si on cation sites, in a cell of 32 formula units, as a (001) film at -1% strain: the host changes", "ZrO2 with 2 Si on cation sites, in a cell of 32 formula units, as a (001) film: the strain changes", "ZrO2 with 2 X on cation sites, in a cell of 32 formula units, as a (001) film at -1% strain: the element X changes"], "method": "Plane-wave PAW DFT in our DFT code, with static nuclei, in a neutral periodic cell of 32 formula units, Zr30Si2O64. Structures were searched with the learned potential PET-MAD, which also proposed the steps, and relaxed on r²SCAN+rVV10's forces at the k-point (¼, ¼, ¼). Values in r²SCAN, PBEsol and LDA are each relaxed again in that functional, on its own lattice, and HSE06's are single points on the r²SCAN+rVV10 structures. Energies, gaps and charges are taken on four k-points that include Γ, after a search for lower electronic states, which also tries spin in the main method, and in the others if the gap is narrow. A gap is between the last filled and the first empty level there, a defect's included. The smooth cutoff is centred at 570 eV, or 510 eV in HSE06. The film is a bulk cell with no surfaces, whose plane is held at this strain from the same composition's stress-free polar phase (positive is tensile). It can stretch and shear out of that plane. The polar phase's long axis is a, its polar and spacer layers alternate along b, and its polar axis is c. Space groups are those of the pure oxides. The starting state was tested for a plateau by relaxing its atoms further, towards 0.001 eV/Å, and then its cell if they moved, and any fall of over 0.5 meV per formula unit was kept. The reversed states and any minimum on a route weren't tested so. The cations are in one fixed quasi-random arrangement. Coordinations are Hoppe's effective ones, with their weighted bond lengths. The dopants' and vacancies' sites aren't searched again in the reversed state, so it can differ in energy. Uniform reversal is a climbing elastic band on which the rows of anions along c are held in step, as is the ions' net shift along a and b. The atoms are otherwise free. A barrier is its top over the starting state. That top wasn't tested for a second unstable direction, so a lower way may lie beside it. The polarisation is half the charge that a reversal moves along c, by Berry phases. Those phases, and the images' and the reversed state's energies, are at (¼, ¼, ¼). The steepest slope is the field along c at which the band's own path would run downhill throughout. Nothing is relaxed in a field, so it only estimates the intrinsic coercive field. Real films switch by nuclei and moving walls, at lower fields. The free path holds no atoms, and its barrier depends on the cell's size. It was searched with PET-MAD, on which its way between the saddles rests. The other methods have only the saddle that is highest in the main one.", "known_errors": ["The checks against measurements give mean differences, for r²SCAN+rVV10 unless another method is named. Our marks were set beforehand. A value's is in brackets, and changes between compositions or stresses have to be within 50% of their size, with 80% going the right way.", "The polarisation by the tetragonal route, against spontaneous ones inferred from Y-doped HfO2 films: 12% off on 3 values (mark 20%). This met our marks.", "That polarisation, against √3 times the remanent one of (111) HfO2 films with Ce, Y or Zr: 2.1 times as large on 5 values (mark 20%); the changes are 46% off; 2 of 2 go the right way. This missed our marks. A remanent value counts only the part of a film that is polar and switches.", "The steepest slope of a uniform reversal's energy against its polarisation, on the route where it's least, against the coercive fields along c of (111) HfO2 films with Ce, Y or Zr: 7.7 times as large on 5 values (mark 50%). This missed our marks. Films switch by nuclei and moving walls.", "Barriers have no measured values. Other dopants weren't checked, nor the effects of vacancies or strain.", "VASP's r²SCAN+rVV10 differs by 4% on 22 barriers (of 74 meV per formula unit on average).", "In undoped crystals, on 24 barriers (of 106 meV per formula unit on average), the differences from the RPA are 5% for r²SCAN+rVV10, 7% for r²SCAN, 5% for PBEsol, 9% for LDA and 12% for HSE06.", "The free path is searched twice, the second time harder, and the lower sound one is kept. ", "Our DFT code warns that the Berry phases' mesh is coarse, but 2×2×4 k-points changed 15 polarisations by 0.3% at most.", "Another quasi-random arrangement of the dopants changed 48 uniform barriers by 11% on average, and 37 meV per formula unit at most."], "doubts": ["Some of these results are doubtful; see the notes after them."], "starting_state": {"r²SCAN+rVV10": {"a_b_c_A": [5.253, 4.998, 5.093], "angles_deg": [90.0, 90.9, 90.0], "volume_per_cation_site_A3": 33.43, "by_element": {"Si": {"coordination": 4.9, "bond_A": 1.734, "bader_charge_e": 3.31}, "Zr": {"coordination": 6.5, "bond_A": 2.127, "bader_charge_e": 2.69}, "O": {"coordination": 3.1, "bond_A": 2.079, "bader_charge_e": -1.36}}, "mean_anion_shifts_from_fluorite_A": {"tetragonal_along_a": 0.377, "polar_along_c": 0.225, "antipolar_along_c": 0.233}, "mean_stress_in_the_plane_GPa": -4.1}, "gap_eV": {"r²SCAN+rVV10": 4.23, "HSE06": 5.36}}, "uniform_reversal": {"by the tetragonal structure": {"motion": "The threefold oxygens go back through their fluorite sites, and the same layers end polar.", "barrier_meV_per_formula_unit": {"r²SCAN+rVV10": 31.6, "PBEsol": 31.1, "HSE06": 30.3}, "polarisation_uC_per_cm2": {"r²SCAN+rVV10": 46.9, "PBEsol": 48.0, "LDA": 49.9}, "steepest_slope_as_a_field_there_and_back_MV_per_cm": {"r²SCAN+rVV10": [9.7, 19.9], "PBEsol": [7.8, 14.4], "LDA": [10.4, 14.4]}, "reversed_state's_energy_meV_per_formula_unit": {"r²SCAN+rVV10": 17.1, "PBEsol": 17.4, "LDA": 12.9}, "r²SCAN+rVV10": {"band": "It began as a straight one by the undistorted tetragonal structure, since a band by way of the relaxed tetragonal minimum was higher.", "anions'_mean_travel_against_the_cations_A": 0.493, "effective_charge_of_an_anion_over_that_travel_e": -1.99, "images": {"charge_switched_uC_per_cm2": [0.0, 7.4, 15.1, 25.1, 33.5, 34.8, 40.0, 45.1, 52.8, 61.7, 70.0, 75.8, 83.5, 87.9, 90.5, 93.8], "energy_meV_per_formula_unit": [0.0, 7.4, 18.1, 21.1, 19.6, 21.6, 9.3, 11.4, 2.2, 18.6, 30.0, 31.7, 28.5, 23.5, 20.4, 17.1], "largest_force_left_eV_per_A": 0.04}}, "top": {"r²SCAN+rVV10": {"a_b_c_A": [5.253, 4.998, 5.097], "angles_deg": [90.3, 88.5, 90.0], "volume_per_cation_site_A3": 33.44, "by_element": {"Si": {"coordination": 4.4, "bond_A": 1.718, "bader_charge_e": 3.3}, "Zr": {"coordination": 6.3, "bond_A": 2.12, "bader_charge_e": 2.69}, "O": {"coordination": 3.0, "bond_A": 2.072, "bader_charge_e": -1.36}}, "mean_anion_shifts_from_fluorite_A": {"tetragonal_along_a": 0.352, "polar_along_c": -0.167, "antipolar_along_c": -0.146}, "mean_stress_in_the_plane_GPa": -4.9}, "gap_eV": {"r²SCAN+rVV10": 4.51, "HSE06": 5.65}}}, "with the layers changing roles": {"motion": "The spacer layers turn polar as the polar ones turn into spacers. Halfway is the Pbcn structure, or the tetragonal one where the antipolar shift vanishes.", "barrier_meV_per_formula_unit": {"r²SCAN+rVV10": 13.5, "PBEsol": 13.6, "LDA": 9.8, "HSE06": 14.7}, "polarisation_uC_per_cm2": {"r²SCAN+rVV10": 43.0, "PBEsol": 44.5, "LDA": 46.3}, "steepest_slope_as_a_field_there_and_back_MV_per_cm": {"r²SCAN+rVV10": [12.0, 12.4], "PBEsol": [7.2, 7.9], "LDA": [7.6, 8.0]}, "reversed_state's_energy_meV_per_formula_unit": {"r²SCAN+rVV10": 0.0, "PBEsol": 0.0, "LDA": 0.0}, "antipolar_shift_near_halfway_A": {"r²SCAN+rVV10": 0.02, "PBEsol": 0.03, "LDA": 0.02}, "r²SCAN+rVV10": {"note": "A structure on the way lies below both polar states, so they're only metastable against it.", "anions'_mean_travel_against_the_cations_A": 0.45, "effective_charge_of_an_anion_over_that_travel_e": -1.99, "images": {"charge_switched_uC_per_cm2": [0.0, 1.9, 5.4, 11.8, 18.1, 24.8, 32.1, 38.7, 48.3, 55.5, 62.8, 70.7, 75.8, 78.2, 79.1, 83.3, 86.0], "energy_meV_per_formula_unit": [0.0, 4.9, 11.9, 12.3, 11.9, 7.2, -2.1, -12.2, -10.4, 0.4, 8.9, 12.6, 12.7, 13.1, 13.4, 5.5, 0.0], "largest_force_left_eV_per_A": 0.16}}, "top": {"r²SCAN+rVV10": {"a_b_c_A": [5.253, 4.998, 5.083], "angles_deg": [90.5, 90.3, 90.0], "volume_per_cation_site_A3": 33.36, "by_element": {"Si": {"coordination": 4.8, "bond_A": 1.768, "bader_charge_e": 3.3}, "Zr": {"coordination": 6.4, "bond_A": 2.124, "bader_charge_e": 2.69}, "O": {"coordination": 3.0, "bond_A": 2.081, "bader_charge_e": -1.36}}, "mean_anion_shifts_from_fluorite_A": {"tetragonal_along_a": 0.376, "polar_along_c": -0.191, "antipolar_along_c": 0.22}, "mean_stress_in_the_plane_GPa": -3.7}, "gap_eV": {"r²SCAN+rVV10": 4.35, "HSE06": 5.48}}}, "across the cation planes": {"motion": "The threefold oxygens go on through a plane of cations, by the Pbcm structure. That moves charge the opposite way to the other two routes.", "barrier_meV_per_formula_unit": {"r²SCAN+rVV10": 163.7, "PBEsol": 164.4, "LDA": 145.5, "HSE06": 193.8}, "polarisation_uC_per_cm2": {"r²SCAN+rVV10": 80.1, "PBEsol": 79.1, "LDA": 79.6}, "steepest_slope_as_a_field_there_and_back_MV_per_cm": {"r²SCAN+rVV10": [18.5, 16.1], "PBEsol": [17.7, 16.8], "LDA": [21.8, 19.2]}, "reversed_state's_energy_meV_per_formula_unit": {"r²SCAN+rVV10": 1.0, "PBEsol": -2.4, "LDA": -4.4}, "r²SCAN+rVV10": {"anions'_mean_travel_against_the_cations_A": 0.832, "effective_charge_of_an_anion_over_that_travel_e": -2.01, "images": {"charge_switched_uC_per_cm2": [0.0, 8.4, 17.6, 29.0, 43.9, 59.8, 77.9, 95.9, 112.3, 126.3, 139.0, 151.2, 160.2], "energy_meV_per_formula_unit": [0.0, 10.1, 42.8, 75.6, 118.5, 150.6, 163.7, 149.9, 119.8, 82.9, 45.1, 9.1, 1.0], "largest_force_left_eV_per_A": 0.04}}, "top": {"r²SCAN+rVV10": {"a_b_c_A": [5.253, 4.998, 5.035], "angles_deg": [90.2, 89.9, 90.0], "volume_per_cation_site_A3": 33.04, "by_element": {"Si": {"coordination": 3.9, "bond_A": 1.672, "bader_charge_e": 3.28}, "Zr": {"coordination": 6.1, "bond_A": 2.124, "bader_charge_e": 2.67}, "O": {"coordination": 2.8, "bond_A": 2.056, "bader_charge_e": -1.36}}, "mean_anion_shifts_from_fluorite_A": {"tetragonal_along_a": 0.372, "polar_along_c": 0.624, "antipolar_along_c": 0.623}, "mean_stress_in_the_plane_GPa": -1.0}, "gap_eV": {"r²SCAN+rVV10": 4.44, "HSE06": 5.48}}}}, "easiest_uniform_route": {"r²SCAN+rVV10": "with the layers changing roles", "PBEsol": "with the layers changing roles", "LDA": "with the layers changing roles", "HSE06": "with the layers changing roles"}, "lowest_free_path_found": {"search": "PET-MAD relaxed 14 paths, towards 3 reversed states. The one that was kept, by its r²SCAN+rVV10 top, began as the route with the layers changing roles, taken as a moving front. It has 4 high summits in PET-MAD, of which r²SCAN+rVV10 refined 1.", "barrier_meV_per_formula_unit": {"r²SCAN+rVV10": 3.7, "PBEsol": 1.3, "LDA": 0.3, "HSE06": 5.9}, "PET-MAD": {"deepest_well_on_the_way_under_both_polar_states_meV_per_formula_unit": 37}, "r²SCAN+rVV10": {"barrier_eV_per_cell": 0.12, "barrier_over_the_lowest_uniform_one": 0.27, "rows_of_oxygen_at_the_top": {"under a fifth of the way": 0, "on their way": 1, "over four fifths of the way": 15}}, "top": {"r²SCAN+rVV10": {"a_b_c_A": [5.253, 4.998, 5.082], "angles_deg": [90.5, 90.1, 90.0], "volume_per_cation_site_A3": 33.35, "by_element": {"Si": {"coordination": 4.9, "bond_A": 1.762, "bader_charge_e": 3.29}, "Zr": {"coordination": 6.5, "bond_A": 2.127, "bader_charge_e": 2.69}, "O": {"coordination": 3.1, "bond_A": 2.086, "bader_charge_e": -1.36}}, "mean_anion_shifts_from_fluorite_A": {"tetragonal_along_a": 0.381, "polar_along_c": -0.223, "antipolar_along_c": 0.245}, "mean_stress_in_the_plane_GPa": -3.5}, "gap_eV": {"r²SCAN+rVV10": 4.3, "HSE06": 5.44}}}, "r²SCAN+rVV10_structure_at_the_top_with_the_layers_changing_roles": {"cell_A": [[10.506, 0.0, 0.0], [0.0, 9.996, 0.0], [-0.053, -0.081, 10.166]], "fractional_positions": {"Si": "0.0321 0.0060 0.0160; 0.2374 0.5095 0.2716", "Zr": "0.0194 0.9949 0.5370; 0.9815 0.2424 0.2634; 0.9881 0.2619 0.7734; 0.0098 0.4916 0.0328; 0.0129 0.5088 0.5184; 0.9801 0.7657 0.2803; 0.9891 0.7705 0.7968; 0.2268 0.9950 0.2714; 0.2394 0.9991 0.7807; 0.2560 0.2659 0.0326; 0.2622 0.2645 0.5139; 0.2358 0.4921 0.7732; 0.2549 0.7452 0.0206; 0.2596 0.7542 0.5251; 0.5036 0.9959 0.0286; 0.5089 0.9894 0.5298; 0.4892 0.2549 0.2784; 0.4822 0.2617 0.7760; 0.5126 0.4940 0.0305; 0.5185 0.4936 0.5259; 0.4812 0.7507 0.2769; 0.4871 0.7581 0.7778; 0.7268 0.9886 0.2840; 0.7320 0.9996 0.7795; 0.7584 0.2479 0.0223; 0.7684 0.2582 0.5278; 0.7432 0.4948 0.2770; 0.7381 0.4947 0.7806; 0.7572 0.7590 0.0312; 0.7687 0.7617 0.5395", "O": "0.1688 0.0929 0.0964; 0.0795 0.1140 0.3747; 0.1781 0.1038 0.6187; 0.0635 0.0981 0.8714; 0.1004 0.3471 0.1405; 0.1740 0.3973 0.3788; 0.1103 0.3619 0.6394; 0.1365 0.3637 0.8953; 0.1766 0.5930 0.1404; 0.0818 0.6185 0.3697; 0.1779 0.5999 0.6158; 0.0903 0.6190 0.8913; 0.0746 0.8869 0.1483; 0.1378 0.8677 0.4035; 0.1168 0.8582 0.6617; 0.1399 0.8808 0.9189; 0.4177 0.1600 0.1084; 0.3216 0.1463 0.3553; 0.4249 0.1521 0.6103; 0.3212 0.1574 0.8644; 0.3411 0.4090 0.1689; 0.4115 0.3696 0.4118; 0.3614 0.3942 0.6468; 0.3851 0.3951 0.9014; 0.4249 0.6570 0.0986; 0.3234 0.6239 0.3520; 0.4297 0.6565 0.6025; 0.3256 0.6531 0.8540; 0.3424 0.8832 0.1515; 0.3850 0.8781 0.4026; 0.3614 0.8900 0.6531; 0.3869 0.8877 0.9031; 0.6715 0.0936 0.1082; 0.5652 0.0902 0.3593; 0.6796 0.0917 0.6020; 0.5685 0.0993 0.8586; 0.6061 0.3590 0.1536; 0.6536 0.3617 0.4028; 0.6145 0.3579 0.6554; 0.6370 0.3601 0.9058; 0.6754 0.5959 0.1112; 0.5754 0.5916 0.3533; 0.6805 0.5982 0.6134; 0.5761 0.5986 0.8618; 0.5927 0.8618 0.1540; 0.6363 0.8501 0.4077; 0.6140 0.8601 0.6572; 0.6392 0.8639 0.9056; 0.9313 0.1187 0.0946; 0.8197 0.1513 0.3502; 0.9290 0.1549 0.6063; 0.8179 0.1649 0.8450; 0.8553 0.3732 0.1483; 0.9063 0.3811 0.3971; 0.8624 0.3944 0.6509; 0.8899 0.3963 0.9002; 0.9196 0.6381 0.1252; 0.8319 0.6420 0.3806; 0.9330 0.6586 0.6239; 0.8295 0.6609 0.8631; 0.8318 0.8625 0.1774; 0.8873 0.8946 0.4153; 0.8678 0.8960 0.6698; 0.9067 0.9051 0.9355"}}, "notes_on_the_results": {"doubts": ["In r²SCAN, the polar phase distorted past our own limits for counting it as that phase, or changed its variant. It ended 0.26 Å rms from the pure polar phase, with 3 atoms over 0.7 Å from its sites, and 26% of the way to the Pbcn phase.", "In PET-MAD the free path passes through a structure 37 meV per formula unit below both polar states. The barrier that is given counts from the start, and the climb out of that structure is larger."]}, "run_times": ["tighter r²SCAN+rVV10 relaxations of the phases in our DFT code, 6 runs (96 atoms): 51 to 234 s each on 8 vCPUs (AMD EPYC, Intel Xeon).", "one route's r²SCAN+rVV10 relaxations and elastic bands in our DFT code, with starts and steps from PET-MAD, 4 runs (96 atoms): 1,132 to 8,266 s each on 8 vCPUs (Intel Xeon).", "a search for paths with PET-MAD, and its r²SCAN+rVV10 saddles in our DFT code, 2 runs (96 atoms): 1,620 to 1,755 s each on 16 vCPUs (Intel Xeon).", "r²SCAN+rVV10 single points in our DFT code, with a search for lower electronic states and Bader charges (96 atoms): 1,885 s on 8 vCPUs (Intel Xeon).", "the phases, bands and saddle relaxed again in r²SCAN, in our DFT code, with steps from PET-MAD (96 atoms): 332 s on 8 vCPUs (Intel Xeon).", "tighter r²SCAN relaxations of the phases in our DFT code (96 atoms): 162 s on 8 vCPUs (Intel Xeon).", "r²SCAN single points in our DFT code, with a search for lower electronic states (96 atoms): 564 s on 8 vCPUs (Intel Xeon).", "the phases, bands and saddle relaxed again in PBEsol, in our DFT code, with steps from PET-MAD (96 atoms): 1,846 s on 8 vCPUs (Intel Xeon).", "tighter PBEsol relaxations of the phases in our DFT code (96 atoms): 500 s on 8 vCPUs (Intel Xeon).", "PBEsol single points in our DFT code, with a search for lower electronic states (96 atoms): 268 s on 8 vCPUs (Intel Xeon).", "the phases, bands and saddle relaxed again in LDA, in our DFT code, with steps from PET-MAD (96 atoms): 2,644 s on 8 vCPUs (Intel Xeon).", "tighter LDA relaxations of the phases in our DFT code (96 atoms): 249 s on 8 vCPUs (Intel Xeon).", "LDA single points in our DFT code, with a search for lower electronic states (96 atoms): 170 s on 8 vCPUs (Intel Xeon).", "HSE06 single points in our DFT code, with a search for lower electronic states (96 atoms): 2,438 s on 16 vCPUs (Intel Xeon 6975P-C).", "r²SCAN+rVV10 single points in our DFT code, with a search for lower electronic states and Berry phases (96 atoms): 2,182 s on 8 vCPUs (Intel Xeon).", "PBEsol single points in our DFT code, with a search for lower electronic states and Berry phases (96 atoms): 1,379 s on 8 vCPUs (Intel Xeon).", "LDA single points in our DFT code, with a search for lower electronic states and Berry phases (96 atoms): 515 s on 8 vCPUs (Intel Xeon)."]}